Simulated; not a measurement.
{"formula": "NdNiO2", "space_group": "P4/mmm", "property": "plasma frequency and Fermi velocity", "method": {"name": "r²SCAN+U (U = 2.4 eV on Ni)", "program": "Our DFT code and BoltzTraP2 26.3.1", "known_error": "In our tests on 28 metals, its plasma frequencies missed the measured ones by 13% in the median and were mostly too high, most of all in the magnets Fe and FeSn, at 1.7 and 2.6 times the measured."}, "notes": ["BoltzTraP2 interpolated the bands from 200 irreducible k-points. The sums over the Fermi surface are at 300 K, without spin–orbit coupling. The plasma frequency is Drude's, unscreened. All electrons are taken to have one mean free path λ, which isn't calculated. Correlations that make electrons heavier are left out.", "These figures depend on the U, and this method can leave a real Mott insulator metallic.", "These are the figures of the magnetic order that is given, and can change much with that order.", "The remaining notes are on the crystal's structure and ground state.", "Nd is calculated as trivalent, with its 4f electrons held in the core, so their moment and levels are left out. Its PAW file is pslibrary's, regenerated with an added f projector that was set by agreement with VASP.", "r²SCAN+U can choose the wrong magnetic order, or give one to a crystal that really has none."], "caution": "The crystal's structure or ground state is in some doubt; see the notes after the results.", "structure": {"cell": {"a": 3.948, "c": 3.251}, "sites": [["Nd", "1a", 0, 0, 0], ["Ni", "1d", 0.5, 0.5, 0.5], ["O", "2e", 0, 0.5, 0.5]], "relaxed_in": "r²SCAN+U (U = 2.4 eV on Ni)", "starting_structure": "a measured one from the Crystallography Open Database"}, "values": {"plasma_frequency_eV": 1.95, "rms_fermi_velocity_1e5_m_per_s": 3.86, "resistivity_times_mean_free_path_1e-16_ohm_m2": 51.9, "lowest_plasma_frequency_eV": 1.24, "highest_plasma_frequency_eV": 2.88, "resistivity_times_mean_free_path_along_best_axis_1e-16_ohm_m2": 24.1, "resistivity_times_mean_free_path_along_worst_axis_1e-16_ohm_m2": 122}, "ground_state": {"method": "r²SCAN+U", "program": "our DFT code", "energy_above_hull_meV_per_atom": 254, "magnetic_order_without_4f_moments": "antiferromagnetic"}, "notes_on_the_results": {"notes": ["The plasma frequency is 1.24 eV in the ab plane and 2.88 along c, with a root mean square of 1.95. On their own k-mesh, these sums have 0.12 states per eV and atom at the Fermi level.", "The resistivity times λ is 122 × 10⁻¹⁶ Ω m² in the ab plane and 24.1 along c, with a harmonic mean of 51.9.", "The remaining notes are on the crystal's structure and ground state.", "The lowest calculated mixture of competing phases rests on the fitted energy of Ni, with which that metal's compounds are usually off by 0.1 eV for each of its atoms, and seldom by over 0.3. Alloys and other metal-rich compounds of Ni are left out in r²SCAN+U, and one of them might lower the mixture.", "The crystal comes out as a metal with its U, which suits insulators: a U favours moments, and an order of charges or orbitals that would open a gap can be missed."]}, "run_times": {"this_property": ["Our DFT code, r²SCAN+U single point with band energies, 3 runs (8 atoms, 882 k-points, spin-polarised): from 10 s (bands at 80 k-points) to 21 s (bands at 320 k-points) on 16 vCPUs (AMD EPYC), summing to 50 s.", "BoltzTraP2, band interpolation and Boltzmann transport, 2 runs (8 atoms, 4 bands): 4 s (80 irreducible k-points) and 4 s (200 irreducible k-points) on 4 vCPUs (Intel Xeon).", "Together these used 14 vCPU-minutes."]}}